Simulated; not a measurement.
{"formula": "Ni2Fe3P6TeO24", "space_group": "R3", "property": "orbital make-up of the electronic states", "method": {"name": "r²SCAN+U (U = 2.4 eV on Ni and 2.5 eV on Fe), with Löwdin's projections of the states", "program": "our DFT code", "known_error": "In our tests on eleven compounds of Cr to Ni, VASP's U, which acts on other orbitals than our DFT code's, gave the d states 1 to 9 points more of the valence edge, in one made the lowest empty state another band's, and moved the d states' centre up by up to 0.4 eV and the anion's p down by up to 0.6 in the five where those were compared, while another choice of orbitals often changes a share by 10 to 60% of itself."}, "notes": ["Our DFT code projects the states on free atoms' orbitals, made orthogonal by Löwdin's method, and our own script averages over energy, so counts and shares are approximate.", "A shell's centre is the mean energy of the middle 80% of its filled states, over all its element's atoms, and its marks are the means around their 10% and 90% points. Its count includes its share of the bonds, so a formally empty shell has one too.", "What a shell has below the lowest energy that is counted, as in the 2s bands of N, O and F, is left out, so its count can be short.", "Energies are from the valence-band top, and states are counted down to −12 eV, or −17 for Te 5s. A shell may have gaps between its marks, so its centre is a mean and needn't be a level. Weight in a distant band can pull a mark far out, and the centre too.", "The U lowers the filled states of the shell that it acts on and raises the empty ones, so these figures depend on its size.", "The shares of the highest filled and the lowest empty state are means over any states that are degenerate with them. Those within 0.3 eV can differ, since a flatter band nearby can outweigh that state.", "The rest of the states lies in shells that aren't named, such as most elements' outer s, or in no orbital, as between the atoms. Most metals' empty p shells aren't projected on, so their neighbours' counts and shares take in part of that weight.", "These states are calculated without spin–orbit coupling, which would split Te 5p.", "The remaining notes are on the crystal's structure and ground state.", "In our tests on oxides, the gap in r²SCAN with a U missed measured ones by 0.5 eV on average, and was about as often too wide as too narrow.", "r²SCAN+U can choose the wrong magnetic order, or give one to a crystal that really has none."], "caution": "The crystal's structure or ground state is in some doubt; see the notes after the results.", "structure": {"cell": {"a": 8.622, "c": 20.339}, "sites": [["Ni", "3a", 0, 0, -0.0013], ["Ni", "3a", 0, 0, 0.495], ["Fe", "3a", 0, 0, 0.1392], ["Fe", "3a", 0, 0, 0.3494], ["Fe", "3a", 0, 0, 0.6409], ["P", "9b", 0.0054, 0.7066, 0.2435], ["P", "9b", 0.0287, 0.359, 0.4117], ["Te", "3a", 0, 0, 0.8489], ["O", "9b", -0.0022, 0.2223, 0.8136], ["O", "9b", 0.002, 0.8015, 0.3051], ["O", "9b", -0.0012, 0.1692, 0.4195], ["O", "9b", 0.017, 0.8386, 0.9185], ["O", "9b", 0.1336, 0.6686, 0.8481], ["O", "9b", 0.1532, 0.4664, 0.3569], ["O", "9b", 0.1631, 0.6724, 0.2374], ["O", "9b", 0.1706, 0.4844, 0.7349]], "relaxed_in": "r²SCAN+U (U = 2.4 eV on Ni and 2.5 eV on Fe)", "starting_structure": "a calculated one from the Materials Project"}, "values": {"filled_shells": {"Ni 3d": {"electrons_per_atom": 8.2, "centre_eV": -3.61, "lower_mark_eV": -6.1, "upper_mark_eV": -2.2}, "Fe 3d": {"electrons_per_atom": 5.6, "centre_eV": -6.38, "lower_mark_eV": -8.4, "upper_mark_eV": -2.5}, "P 3p": {"electrons_per_atom": 1.0, "centre_eV": -5.91, "lower_mark_eV": -8.1, "upper_mark_eV": -3.1}, "Te 5s": {"electrons_per_atom": 1.3, "centre_eV": -9.67, "lower_mark_eV": -13.0, "upper_mark_eV": -0.1}, "Te 5p": {"electrons_per_atom": 1.6, "centre_eV": -7.5, "lower_mark_eV": -10.0, "upper_mark_eV": -3.4}, "O 2p": {"electrons_per_atom": 5.0, "centre_eV": -3.77, "lower_mark_eV": -7.8, "upper_mark_eV": -1.3}}, "shares_within_0.3_eV_of_the_valence_band_top_percent": {"O 2p": 63, "Te 5s": 24, "Te 5p": 3, "Fe 3d": 2, "P 3p": 1, "the rest": 6}, "shares_within_0.3_eV_of_the_conduction_band_bottom_percent": {"O 2p": 62, "Te 5s": 26, "P 3p": 2, "Te 5p": 2, "Ni 3d": 1, "Fe 3d": 1, "the rest": 7}, "shares_of_the_highest_filled_state_percent": {"O 2p": 65, "Te 5s": 24, "Te 5p": 4, "P 3p": 1, "Fe 3d": 1, "the rest": 5}, "shares_of_the_lowest_empty_state_percent": {"O 2p": 58, "Te 5s": 26, "P 3p": 3, "Te 5p": 2, "the rest": 11}}, "ground_state": {"method": "r²SCAN+U", "program": "our DFT code", "energy_above_hull_meV_per_atom": 48, "magnetic_order": "ferrimagnetic", "kind_of_order_is_decided_in_this_method": false}, "notes_on_the_results": {"notes": ["The remaining notes are on the crystal's structure and ground state.", "The magnetic order is undecided, since the lowest states are too close to rank with confidence."]}, "run_times": {"this_property": ["Our DFT code, r²SCAN+U single point with density of states (36 atoms, 4×4×4 k-mesh, 8×8×8 k-mesh for the density of states, spin-polarised): 4.7 min on 16 vCPUs (AMD EPYC)."]}}